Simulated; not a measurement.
{"formula": "TiMnIrGe", "space_group": "F-43m", "property": "elastic stiffness", "method": {"name": "r²SCAN, from the stresses under strains of about 1% with the atoms relaxed, at 0 K", "program": "dft", "known_error": "In our tests of r²SCAN on semiconductors and insulators without moments, the bulk modulus was typically 6% from the measured one (167 crystals), and the shear modulus 4%, mostly too high (57)."}, "notes": ["The constants are the independent ones, in Voigt's notation.", "The first three moduli are a polycrystal's, as Hill's means of Reuss's and Voigt's bounds, and they give the sound speeds and the Debye temperature. The hydrostatic bulk modulus is a single crystal's, in the limit of zero pressure. The minimum conductivity is Cahill's estimate of what vibrations alone would carry in the same solid fully disordered, at high temperature, and isn't the crystal's.", "An elastically stable crystal can still have unstable vibrations.", "The values leave out spin–orbit coupling.", "The remaining notes are on the crystal's structure and ground state.", "In an intermetallic compound, boride, carbide or silicide of a transition metal, the gap in r²SCAN can be too wide as well as too narrow."], "values": {"bulk_modulus_GPa": 240, "shear_modulus_GPa": 118, "young_modulus_GPa": 304, "poisson_ratio": 0.29, "elastically_stable": true, "elastic_constants_GPa": {"C11": 396, "C12": 162, "C44": 119}, "density_g_per_cm3": 11.5, "hydrostatic_bulk_modulus_GPa": 240, "bulk_modulus_bounds_GPa": [240, 240], "shear_modulus_bounds_GPa": [118, 118], "universal_anisotropy_index": 0.0, "bulk_over_shear_modulus": 2.03, "young_moduli_along_x_y_z_GPa": [302, 302, 302], "linear_compressibilities_along_x_y_z_per_TPa": [1.39, 1.39, 1.39], "longitudinal_sound_speed_km_per_s": 5.88, "transverse_sound_speed_km_per_s": 3.21, "mean_sound_speed_km_per_s": 3.58, "debye_temperature_K": 450, "minimum_lattice_thermal_conductivity_W_per_m_K": 1.2}, "structure": {"cell": {"a": 5.969}, "sites": [["Ti", "4a", 0, 0, 0], ["Mn", "4c", 0.25, 0.25, 0.25], ["Ir", "4d", 0.75, 0.75, 0.75], ["Ge", "4b", 0.5, 0.5, 0.5]], "relaxed_in": "r²SCAN", "starting_structure": "a calculated one from the Open Quantum Materials Database"}, "ground_state": {"method": "r²SCAN", "program": "dft", "energy_above_hull_meV_per_atom": 134, "magnetic_order": "none"}, "run_times": {"this_property": ["r²SCAN relaxation in a fixed cell for the elastic constants, 2 runs (4 atoms, 1,024 k-points, 4 steps): 30 to 31 s each on 4 vCPUs (AMD EPYC)."]}}